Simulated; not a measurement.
{"property": "hyperfine couplings of a paramagnetic defect, as ESR and ENDOR would see them", "host": "3C-SiC", "formula": "SiC", "defect": "Ga on a site of Si", "symbol": "Ga_Si", "charge": 0, "spin_S": "1/2", "method": "Every coupling is calculated by DFT, and not measured, in the plane-wave PAW program VASP 6.6.1 (a patched build), with the tensors as in Szász, Hornos, Marsman and Gali (Phys. Rev. B 88, 075202). Each is under its method's name: the screened hybrid HSE06; DD-PBE0, an unscreened hybrid with a share of 1/ε∞ = 0.153 of exact exchange (with ε∞ from r²SCAN in our DFT code); the meta-GGA r²SCAN; or the GGA PBEsol. With less exact exchange a trapped carrier tends to spread further. The cell has 216 sites, on r²SCAN's lattice from our DFT code, with the Γ point alone, a cutoff of 405 eV and the PAW files C, Ga_d_GW and Si_GW. The starting structure and the spin came from an earlier search over sites, shapes and spins, in r²SCAN and HSE06 in our DFT code. HSE06 relaxed it at that spin, aiming at forces under 0.05 eV/Å. Each method was then made self-consistent at that one structure and spin, from HSE06's orbitals. The contact term includes VASP's perturbative term for the core's polarisation at C, which VASP finds with a GGA's potential in every method. It leaves out the frozen core's polarisation at Ga and Si. The calculation is scalar-relativistic, with no spin–orbit coupling, and so has no g shift and no orbital term. It has no vibrations either. Nuclear spins, moments and abundances are from EasySpin's table, after Stone (IAEA INDC(NDS)-0658 and 0650).", "lab_check": "For nuclei other than transition-metal guests' own, the method passed its check against 73 measured couplings of 45 centres: HSE06's median error in a coupling's size was 7%, with 65 within 30%. DD-PBE0's was 7%, r²SCAN's 10% and PBEsol's 19%. HSE06's median error in 16 measured quadrupole couplings' sizes was 8%, and 58 of 71 centres had the point group of their source's model. Signs weren't checked, and many of the measured values were read from abstracts or from others' tables. Another 8 measured centres have no finished calculation.", "known_error": "In tests in HSE06 on a few centres, the largest coupling of the atom with the most spin changed by up to 7% in a cell twice as large (5 centres, in SiC, AlN, Si₃N₄ and HfO₂), by up to 3% with a higher cutoff and finer grids (9 centres), and by under 1% when relaxed further (10). In the first two of those tests, weaker couplings changed by up to 11% and 6%. All of those were at the Γ point. For five more centres in smaller cells of InGaZnO₄, In₂O₃ and ZnO, three of them at a mean-value point, the higher cutoff and finer grids changed none by over 4%. In narrower gaps the spin reaches further, and the errors are larger: for Se⁺ in Si, in PBEsol, 512 sites on a mesh changed the nearest Si's coupling by about 20%, and a weaker one by over a factor of two. Each PAW file was tested on a few small radicals or free ions, against all-electron X2C in PySCF in the same functional, with the coupling's operator by our own code. Each isotope below has VASP's error in a for the worst test with s-like spin, and for the worst with pure p or d spin, whose a comes from polarisation alone, where there was such a test. Those errors are percentages of the all-electron HSE06 value, and a positive one lies on the side away from zero. With p or d spin, much of r²SCAN's and PBEsol's difference from HSE06 in a is this error in the core's treatment, so b and the atoms' spins compare the functionals more fairly. The field gradients weren't tested in that way. Quadrupole couplings of B, Zn, Ga, Ge and In may be somewhat off. Searching 47 defects again, with three times the random moves, found a state that was over 0.1 eV lower at 5 of their 154 stable charges (3%), all in oxides.", "definitions": "Couplings are for H = S·A·I, with the state's whole spin S, and include the sign of the isotope's magnetic moment. The isotropic part a is the contact term. The axial part b is half of the dipolar principal value of largest size, so an axial tensor has a + 2b along its axis and a − b across it. At g = 2, 28.0 MHz splits a line by 1 mT. Vzz is the electric field gradient's principal value of largest size, and η is |Vxx − Vyy|/|Vzz|. In the methods other than HSE06, b and Vzz are from the principal values whose axes lie nearest to HSE06's. An atom's spin is the net spin, in electrons, of all the space that is nearer to it than to any other atom, so a vacancy's is shared among its neighbours. The parts by angular momentum are those within its PAW sphere, which misses much of a diffuse orbital and can take in some of a neighbour's. Places are in Å from the defect's middle. They and the axes are in the Cartesian frame of the primitive cell below. A small v is a vacancy.", "notes": ["No mesh was run in this host to show the one k-point's error. In most centres in 4H-SiC a mesh moves some shell's coupling by over a tenth in PBEsol, so some here are probably as rough."], "structure_in_HSE06": {"in_words": "One Ga lies on a 4-fold site of Si, with 4 C at 1.98 to 2.11 Å.", "atoms_as_element_x_y_z_spin": ["Ga 0.00 0.00 0.00 0.04", "C -1.11 -1.20 1.11 0.05", "C -1.11 1.11 -1.21 0.05", "C 1.21 1.11 1.11 0.05", "C 1.22 -1.22 -1.22 0.32"]}, "spin_on_all_atoms_by_element": {"HSE06": {"C": 0.93, "Ga": 0.04, "Si": 0.04}, "DD-PBE0": {"C": 0.91, "Ga": 0.04, "Si": 0.05}, "r²SCAN": {"C": 0.94, "Ga": 0.03, "Si": 0.04}, "PBEsol": {"C": 0.89, "Ga": 0.03, "Si": 0.09}}, "isotopes": {"⁶⁹Ga": {"I": "3/2", "γ/2π_MHz/T": 10.248, "Q_barn": 0.171, "natural_abundance_percent": 60.108, "tests_on_radicals": {"with s-like spin": {"all_electron_a_in_HSE06_MHz": 1783, "VASP's_error_percent": {"HSE06": -1, "r²SCAN": -3, "PBEsol": 0}}, "with pure p spin": {"all_electron_a_in_HSE06_MHz": -310, "VASP's_error_percent": {"HSE06": 22, "r²SCAN": 31, "PBEsol": 5}}, "VASP's_error_in_b_in_HSE06_percent": -2}}, "¹³C": {"I": "1/2", "γ/2π_MHz/T": 10.708, "natural_abundance_percent": 1.07, "tests_on_radicals": {"with s-like spin": {"all_electron_a_in_HSE06_MHz": 288, "VASP's_error_percent": {"HSE06": 1, "r²SCAN": 9, "PBEsol": 5}}, "with pure p spin": {"all_electron_a_in_HSE06_MHz": 83.2, "VASP's_error_percent": {"HSE06": 5, "r²SCAN": 40, "PBEsol": 19}}, "VASP's_error_in_b_in_HSE06_percent": 3}}, "²⁹Si": {"I": "1/2", "γ/2π_MHz/T": -8.465, "natural_abundance_percent": 4.6832, "tests_on_radicals": {"with s-like spin": {"all_electron_a_in_HSE06_MHz": -416, "VASP's_error_percent": {"HSE06": 1, "r²SCAN": -5, "PBEsol": 2}}, "with pure p spin": {"all_electron_a_in_HSE06_MHz": -145, "VASP's_error_percent": {"HSE06": 3, "r²SCAN": -15, "PBEsol": 8}}, "VASP's_error_in_b_in_HSE06_percent": -1}}}, "about_the_shells": "No symmetry was imposed on the runs. The approximate point group has those of the crystal's operations that keep the nearby atoms within 0.07 Å (0.2 Å in a flexible network, if its bonds match), and the main spins and their couplings within 15%, in HSE06 or on a mesh if one was run. Spins and tensors are averaged over it, since the supercell and its k-point often have less symmetry than the defect. Where they split like nuclei by more than that, the group found is too low. A shell is the nuclei of one element that lie about as far from the defect's middle and whose principal values match within about 5% of the largest, by symmetry or by chance. Its values are their mean, and its place, neighbours and axis are those of one of them. Only the defect's own atoms, those with the most spin and the most strongly coupled are given, and none that lies nearly as close to the defect's image in the next cell. The values are for one frozen structure, whose spin can be gathered on fewer atoms than ESR finds. A real centre that hops or tunnels between like distortions shows their average, and one on another of the host's sites may differ.", "approximate_point_group": "C3v", "shells": [{"nucleus": "⁶⁹Ga", "count": 1, "role": "the defect's own", "place_Å": "0.00 0.00 0.00", "from_the_nearest_atom_with_the_most_spin_Å": 2.11, "neighbours": "4 C at 1.98 to 2.11 Å", "spin_on_each_atom": {"HSE06": 0.039, "DD-PBE0": 0.035, "r²SCAN": 0.028, "PBEsol": 0.027}, "spin_in_its_sphere_in_HSE06": {"s": -0.007, "p": 0.039, "d": 0.016}, "isotropic_a_MHz": {"DD-PBE0": -116, "r²SCAN": -99.1}, "axial_b_MHz": {"HSE06": 30.0, "DD-PBE0": 25.9, "r²SCAN": 21.7, "PBEsol": 17.8}, "principal_values_in_HSE06_MHz": [-183, -183, -93.2], "axis_of_b_in_HSE06": "0.58 -0.58 -0.58", "quadrupole_coupling_eQVzz/h_MHz": {"HSE06": 46.9, "DD-PBE0": 42.5, "r²SCAN": 38.4, "PBEsol": 33.6}, "η_in_HSE06": 0.0}, {"nucleus": "¹³C", "count": 1, "role": "the one with the most spin in HSE06", "place_Å": "1.22 -1.22 -1.22", "neighbours": "3 Si at 1.86 Å and 1 Ga at 2.11 Å", "spin_on_each_atom": {"HSE06": 0.324, "DD-PBE0": 0.273, "r²SCAN": 0.235, "PBEsol": 0.174}, "spin_in_its_sphere_in_HSE06": {"s": 0.01, "p": 0.178}, "isotropic_a_MHz": {"DD-PBE0": 20.2, "r²SCAN": 33.4}, "core's_part_of_a_in_HSE06_MHz": -36.5, "axial_b_MHz": {"HSE06": 31.5, "DD-PBE0": 26.7, "r²SCAN": 23.3, "PBEsol": 16.7}, "principal_values_in_HSE06_MHz": [89.4, -5.14, -5.14], "axis_of_b_in_HSE06": "0.58 -0.58 -0.58"}, {"nucleus": "²⁹Si", "count": 3, "place_Å": "2.23 -0.02 -2.23", "from_the_nearest_atom_with_the_most_spin_Å": 1.86, "neighbours": "4 C at 1.86 to 1.90 Å", "spin_on_each_atom": {"HSE06": 0.003, "DD-PBE0": 0.004, "r²SCAN": 0.002, "PBEsol": 0.005}, "spin_in_its_sphere_in_HSE06": {"s": -0.002, "p": -0.003, "d": 0.008}, "isotropic_a_MHz": {"DD-PBE0": 17.7, "r²SCAN": 16.7}, "axial_b_MHz": {"HSE06": -0.79, "DD-PBE0": -0.75, "r²SCAN": -0.67, "PBEsol": -0.63}, "principal_values_in_HSE06_MHz": [23.3, 22.2, 20.3], "axis_of_b_in_HSE06": "0.70 0.12 -0.70"}, {"nucleus": "¹³C", "count": 3, "place_Å": "3.32 -1.13 -3.32", "from_the_nearest_atom_with_the_most_spin_Å": 2.97, "neighbours": "4 Si at 1.89 to 1.90 Å", "spin_on_each_atom": {"HSE06": 0.054, "DD-PBE0": 0.051, "r²SCAN": 0.048, "PBEsol": 0.041}, "spin_in_its_sphere_in_HSE06": {"s": 0.002, "p": 0.033}, "isotropic_a_MHz": {"DD-PBE0": 6.02, "r²SCAN": 9.33}, "core's_part_of_a_in_HSE06_MHz": -6.87, "axial_b_MHz": {"HSE06": 6.11, "DD-PBE0": 5.74, "r²SCAN": 5.38, "PBEsol": 4.46}, "principal_values_in_HSE06_MHz": [19.7, 1.5, 1.32], "axis_of_b_in_HSE06": "-0.66 0.37 0.66"}, {"nucleus": "¹³C", "count": 3, "place_Å": "-1.11 1.11 -1.21", "from_the_nearest_atom_with_the_most_spin_Å": 3.29, "neighbours": "3 Si at 1.85 to 1.87 Å and 1 Ga at 1.98 Å", "spin_on_each_atom": {"HSE06": 0.05, "DD-PBE0": 0.047, "r²SCAN": 0.044, "PBEsol": 0.038}, "spin_in_its_sphere_in_HSE06": {"s": 0.001, "p": 0.03}, "isotropic_a_MHz": {"DD-PBE0": 2.05, "r²SCAN": 5.44}, "core's_part_of_a_in_HSE06_MHz": -6.22, "axial_b_MHz": {"HSE06": 5.57, "DD-PBE0": 5.25, "r²SCAN": 4.95, "PBEsol": 4.13}, "principal_values_in_HSE06_MHz": [13.9, -2.88, -2.77], "axis_of_b_in_HSE06": "0.69 -0.69 -0.19"}, {"nucleus": "²⁹Si", "count": 3, "place_Å": "2.22 -4.39 -2.21", "from_the_nearest_atom_with_the_most_spin_Å": 3.47, "neighbours": "4 C at 1.88 to 1.89 Å", "spin_on_each_atom": {"HSE06": -0.001, "DD-PBE0": -0.001, "r²SCAN": -0.001, "PBEsol": 0.001}, "spin_in_its_sphere_in_HSE06": {"s": -0.001, "p": -0.002, "d": 0.002}, "isotropic_a_MHz": {"DD-PBE0": 5.81, "r²SCAN": 6.39}, "axial_b_MHz": {"HSE06": -0.15, "DD-PBE0": -0.16, "r²SCAN": -0.2, "PBEsol": -0.2}, "principal_values_in_HSE06_MHz": [6.71, 6.44, 6.12]}, {"nucleus": "¹³C", "count": 3, "place_Å": "1.13 3.24 3.24", "from_the_nearest_atom_with_the_most_spin_Å": 6.31, "neighbours": "4 Si at 1.88 to 1.89 Å", "spin_on_each_atom": {"HSE06": 0.015, "DD-PBE0": 0.016, "r²SCAN": 0.016, "PBEsol": 0.015}, "spin_in_its_sphere_in_HSE06": {"s": 0.001, "p": 0.01}, "isotropic_a_MHz": {"DD-PBE0": 1.85, "r²SCAN": 3.17}, "core's_part_of_a_in_HSE06_MHz": -1.95, "axial_b_MHz": {"HSE06": 1.76, "DD-PBE0": 1.79, "r²SCAN": 1.85, "PBEsol": 1.68}, "principal_values_in_HSE06_MHz": [5.7, 0.42, 0.39], "axis_of_b_in_HSE06": "0.06 0.71 0.71"}, {"nucleus": "²⁹Si", "count": 3, "place_Å": "-2.15 2.15 -0.05", "from_the_nearest_atom_with_the_most_spin_Å": 4.9, "neighbours": "4 C at 1.87 to 1.89 Å", "spin_on_each_atom": {"HSE06": 0.007, "DD-PBE0": 0.007, "r²SCAN": 0.006, "PBEsol": 0.007}, "spin_in_its_sphere_in_HSE06": {"p": 0.005, "d": 0.003}, "isotropic_a_MHz": {"DD-PBE0": 3.17, "r²SCAN": 2.76}, "axial_b_MHz": {"HSE06": -2.04, "DD-PBE0": -1.96, "r²SCAN": -1.74, "PBEsol": -1.57}, "principal_values_in_HSE06_MHz": [5.63, 5.44, -0.59], "axis_of_b_in_HSE06": "0.60 -0.60 -0.54"}], "agreement_between_methods": {"about": "Each is against HSE06. The overlap is 1 − Σ|s − s′|/Σ(|s| + |s′|) over all atoms, and is 1 where their spins are the same. The counts and the mean are over the shells above that have a principal value of 5 MHz or more in HSE06, and the mean is of the changes' sizes, in the principal value whose axis lies nearest to that of HSE06's largest.", "DD-PBE0": {"overlap_of_the_atoms'_spins": 0.93, "shells_with_the_same_sign_of_a": "8 of 8", "same_strongest_shell": true, "mean_change_in_the_largest_principal_value_percent": 13}, "r²SCAN": {"overlap_of_the_atoms'_spins": 0.86, "shells_with_the_same_sign_of_a": "8 of 8", "same_strongest_shell": true, "mean_change_in_the_largest_principal_value_percent": 15}, "PBEsol": {"overlap_of_the_atoms'_spins": 0.76, "shells_with_the_same_sign_of_a": "8 of 8", "same_strongest_shell": true, "mean_change_in_the_largest_principal_value_percent": 42}}, "host_crystal": {"space_group": "F-43m", "primitive_cell_Å": ["2.1783 -2.1783 0.0000", "-2.1783 0.0000 -2.1783", "2.1783 2.1783 0.0000"], "supercell_matrix": [[-3, 0, 3], [-3, 0, -3], [-3, -6, -3]], "nearest_image_Å": 13.1}, "run_times": ["a rough start in PBEsol or PBEsol+U, an HSE06 relaxation, and the couplings in HSE06 and then in the three other methods, in VASP (216 atoms): 7,069 s on 16 vCPUs (AMD EPYC)."]}